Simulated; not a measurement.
{"formula": "BaCo2F6", "space_group": "P-31m", "property": "effective masses", "method": {"name": "r²SCAN+U without spin–orbit coupling or phonons, as the bare bands' conductivity masses, averaged over each edge's carriers at 300 K", "program": "The DFT code and BoltzTraP2 26.3.1"}, "notes": ["A carrier's mass is the harmonic mean over directions.", "The distance to the next band is the least at one k-point, among the states within 0.1 eV of the edge.", "A density-of-states mass is that of one band with both spins which would hold as many carriers.", "The moments are held in their order, which a real crystal may have lost at 300 K. Another order, even of nearly the same energy, can halve or double a heavy mass.", "Values are capped at 50 mₑ. A heavier mass is only rough, and the interpolation's noise can make it far too light.", "These masses can depend strongly on the U, and with the same U two codes differed by a quarter in one of our tests. Real carriers in such a crystal may hop as small polarons, which are left out.", "Coordinates of k are in the reciprocal axes of the conventional cell.", "The remaining notes are on the crystal's structure and ground state.", "In our tests on five chlorides and bromides, the gap in r²SCAN with a U was up to 1.5 eV too narrow. We have tested no fluoride, whose gap may be several eV too narrow.", "r²SCAN+U can choose the wrong magnetic order, or give one to a crystal that really has none."], "caution": "Some of these results are doubtful; see the notes after them.", "values": {"electron_mass_mₑ": "over 50", "electron_masses_by_direction_mₑ": {"in the ab plane": "over 50", "along c": "over 50"}, "electron_density_of_states_mass_mₑ": 27, "effective_density_of_conduction_states_at_300_K_per_cm3": 3.5e+21, "conduction_bottom_at": "Γ", "distance_to_the_next_conduction_band_of_its_spin_eV": 0.0, "distance_to_the_conduction_bottom_of_the_other_spin_eV": 0.34, "hole_mass_mₑ": 30, "hole_masses_by_direction_mₑ": {"in the ab plane": 36, "along c": 23}, "hole_density_of_states_mass_mₑ": 15, "effective_density_of_valence_states_at_300_K_per_cm3": 1.4e+21, "valence_top_at": "near k = (0.33, 0.33, 0.44)", "distance_to_the_next_valence_band_of_its_spin_eV": 0.0, "distance_to_the_valence_top_of_the_other_spin_eV": 0.69}, "structure": {"cell": {"a": 5.423, "c": 5.557}, "sites": [["Ba", "1a", 0, 0, 0], ["Co", "2d", "1/3", "2/3", 0.5], ["F", "6k", 0.368, 0, 0.3002]], "relaxed_in": "r²SCAN+U (U = 2.3 eV on Co)", "starting_structure": "a calculated one from the Alexandria database"}, "ground_state": {"method": "r²SCAN+U", "program": "dft", "energy_above_hull_meV_per_atom": 34, "magnetic_order": "ferromagnetic", "kind_of_order_is_decided_in_this_method": false}, "notes_on_the_results": {"notes": ["Electrons, whose edge lies at Γ: 160 mₑ in the ab plane and 280 along c, with a harmonic mean of 190. Their density-of-states mass, that of one band with both spins which would hold as many carriers as all their valleys do, is 26.6 mₑ. At the edge's own wavevector, the next band of its spin lies 0.01 eV higher. Among the states within 0.1 eV of the edge, that vertical distance falls to zero. The other spin's edge lies about 0.34 eV higher.", "The remaining notes are on the crystal's structure and ground state.", "The magnetic order is undecided, since the lowest states are too close to rank with confidence."], "on_the_method": {"known_error": "We have no test on magnets or on bands as narrow as its electrons' and holes', whose masses depend strongly on the functional and the U, and whose real carriers often hop as small polarons."}}, "run_times": {"this_property": ["r²SCAN+U single point with band energies, 4 runs (9 atoms, 392 k-points, spin-polarised): from 12 s (bands at 53 k-points) to 29 s (bands at 320 k-points) on 16 vCPUs (AMD EPYC), summing to 80 s.", "r²SCAN+U single point with band energies (9 atoms, 392 k-points, bands at 1 k-point, spin-polarised): 18 s on 4 vCPUs (AMD EPYC).", "BoltzTraP2, band interpolation and Boltzmann transport (9 atoms, 7 bands, 78 irreducible k-points): 9 s on 4 vCPUs (AMD EPYC).", "Together these used 23 vCPU-minutes."]}}